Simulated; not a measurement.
{"formula": "NaLiPdO2", "space_group": "Imm2", "property": "relaxed structure and formation energy", "method": {"name": "r²SCAN", "program": "dft", "known_error": "On oxides and halides in our tests, it missed measured formation enthalpies by 0.07 eV per atom and volumes by 1% on average. Its competing phases and elements may have used any of our builds. Put on one zero, their energies agreed within 0.13 meV per atom in nine of ten, but about one magnetic run in fifty ended in another state."}, "notes": ["A learned potential took the relaxation's first steps, and DFT finished it. No distortion of lower symmetry was looked for, except any that an order of spins or orbitals brings, so the crystal may be unstable against one.", "The hull is built from a list of measured and predicted phases of these elements, in the same method. Most of those were relaxed by a learned potential and then loosely by DFT, which in a few left the potential's cell as it was.", "In our tests the cohesive energies of 22 transition metals missed by 0.4 eV per atom on average, and a compound carries its elements' errors in proportion.", "A label such as O1 counts that element's sites, in the structure's order.", "The formation energy is relative to bcc Na, bcc Li, fcc Pd (ferromagnetic in r²SCAN, unlike the real metal; the moments lower that metal by about 10 meV per Pd atom) and O₂ molecules.", "Our list of phases has no other structure of this formula, so none was compared.", "In our tests on compounds of Rh, Ir, Pd, Pt or Au with oxygen or a halogen, the gap in r²SCAN was typically 30 to 50% narrower than HSE06's, which may itself be too wide."], "values": {"formation_energy_eV_per_atom": -1.309, "energy_above_hull_meV_per_atom": 57, "cohesive_energy_eV_per_atom": 3.8, "band_gap_eV": 1.59, "gap_is_direct": false, "least_direct_gap_eV": 2.25, "density_g_per_cm3": 4.59, "volume_Å3_per_atom": 12.19, "magnetic_order": "none", "dimensions_of_bonding": 3, "is_polar": true, "nearest_neighbours_Å": {"Li–O": 2.01, "Pd–O": 2.02, "Na–O": 2.19}, "neighbours": {"Na": "4 O (2 at 2.19 and 2 at 2.27 Å) [NaO₄, with angles of 83, 94 and 170°]", "Li": "4 O (2 at 2.01 and 2 at 2.25 Å, the nearest two 98° apart) [LiO₄, with angles of 98, 99 and 151°]", "Pd": "4 O (2 at 2.02 and 2 at 2.06 Å) [PdO₄ square, angles 85 to 97°]", "O1": "2 Li at 2.01 Å, 2 Pd at 2.06 Å and 2 Na at 2.19 Å", "O2": "2 Pd at 2.02 Å (97° apart), 2 Li at 2.25 Å and 2 Na at 2.27 Å"}, "shortest_distances_of_other_pairs_Å": {"Li–Pd": 2.72, "Na–Li": 2.88, "Na–Na": 3.02, "Li–Li": 3.02, "Pd–Pd": 3.02, "Na–Pd": 3.04}, "lowest_mixture_of_other_formulas": [{"formula": "Li2PdO2", "space_group": "Immm", "share_of_atoms": 0.5, "formation_energy_eV_per_atom": -1.497, "structure_is_from": "the Materials Project"}, {"formula": "Na2PdO2", "space_group": "Immm", "share_of_atoms": 0.5, "formation_energy_eV_per_atom": -1.236, "structure_is_by_analogy": true}], "energy_above_that_mixture_meV_per_atom": 57}, "structure": {"cell": {"a": 3.021, "b": 4.361, "c": 9.254}, "sites": [["Na", "2a", 0, 0, 0], ["Li", "2a", 0, 0, 0.3777], ["Pd", "2a", 0, 0, 0.6719], ["O", "2b", 0, 0.5, 0.0203], ["O", "2b", 0, 0.5, 0.3169]], "relaxed_in": "r²SCAN", "before_relaxation": {"source": "a calculated one from the Open Quantum Materials Database", "space_group": "Imm2", "cell": {"a": 3.051, "b": 4.348, "c": 9.305}, "sites": [["Na", "2a", 0, 0, 0], ["Li", "2a", 0, 0, 0.3745], ["Pd", "2a", 0, 0, 0.6714], ["O", "2b", 0, 0.5, 0.0189], ["O", "2b", 0, 0.5, 0.3166]]}}, "notes_on_the_results": {"notes": ["Through its 4 O, Na shares edges with 4 Li and 1 Pd, and corners with 4 Na (Na–O–Na 83 to 170°) and 6 Pd. Through its 4 O, Li shares edges with 4 Na and 1 Pd, and corners with 4 Li (Li–O–Li 98 to 151°) and 6 Pd. Through its 4 O, Pd shares edges with 1 Na, 1 Li and 2 Pd, and corners with 6 Na and 6 Li.", "No moments survive from a start with parallel spins.", "The band gap is indirect, from the zone-boundary point k = (0, 0, 1) to a point near k = (0.28, 0, 1). The least direct gap lies at the zone-boundary point k = (0.5, 0.5, 0.5). Here k is in the reciprocal axes of the conventional cell."]}, "run_times": {"relaxation_and_ground_state": ["The learned potential PET-MAD, first guess at the structure, which DFT may not use (5 atoms): 14 s on 4 vCPUs (Intel Xeon).", "r²SCAN single point, 2 runs (5 atoms): 11 s (144 k-points, spin-polarised) and 14 s (576 k-points) on 4 vCPUs (Intel Xeon).", "r²SCAN relaxation (5 atoms, 144 k-points, 5 steps): 13 s on 4 vCPUs (Intel Xeon).", "r²SCAN single point with band energies, 2 runs (5 atoms, 144 k-points): 8 s (bands at 26 k-points) and 17 s (bands at 176 k-points) on 4 vCPUs (Intel Xeon).", "Together these used 5.1 vCPU-minutes."]}}